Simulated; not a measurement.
{"formula": "Rh4Ge3Si", "space_group": "Pm", "property": "relaxed structure and formation energy", "method": {"name": "r²SCAN", "program": "dft", "known_error": "On alloys and other crystals with few anions or none in our tests, it missed measured formation enthalpies by 0.05 eV per atom and volumes by 1.5% on average. Its competing phases and elements may have used one too. Put on one zero, their energies agreed within 0.13 meV per atom in nine of ten, but about one magnetic run in fifty ended in another state."}, "notes": ["A learned potential took the relaxation's first steps, and DFT finished it. No distortion of lower symmetry was looked for, except any that an order of spins or orbitals brings, so the crystal may be unstable against one.", "The hull is built from a list of measured and predicted phases of these elements, in the same method. Most of those were relaxed by a learned potential and then loosely by DFT, which in a few left the potential's cell as it was.", "In our tests the cohesive energies of 22 transition metals missed by 0.4 eV per atom on average, and a compound carries its elements' errors in proportion.", "The states at the Fermi level are averaged over about 0.1 eV.", "A label such as Rh1 counts that element's sites, in the structure's order.", "The formation energy is relative to fcc Rh, diamond Ge and diamond Si.", "Our list of phases has no other structure of this formula, so none was compared."], "structure": {"cell": {"a": 5.638, "b": 3.245, "c": 6.436, "beta": 89.89}, "sites": [["Rh", "1a", 0, 0, 0], ["Rh", "1a", 0.4904, 0, 0.0902], ["Rh", "1b", 0.0046, 0.5, 0.583], ["Rh", "1b", 0.4986, 0.5, 0.4854], ["Ge", "1a", 0.3092, 0, 0.7262], ["Ge", "1a", 0.811, 0, 0.3508], ["Ge", "1b", 0.6908, 0.5, 0.8515], ["Si", "1b", 0.19, 0.5, 0.226]], "relaxed_in": "r²SCAN", "before_relaxation": {"source": "a calculated one from the Open Quantum Materials Database", "space_group": "Pm", "cell": {"a": 5.698, "b": 3.28, "c": 6.484, "beta": 90.01}, "sites": [["Rh", "1a", 0, 0, 0], ["Rh", "1a", 0.4896, 0, 0.0925], ["Rh", "1b", 0.0078, 0.5, 0.5845], ["Rh", "1b", 0.502, 0.5, 0.4883], ["Ge", "1a", 0.3092, 0, 0.7276], ["Ge", "1a", 0.812, 0, 0.3524], ["Ge", "1b", 0.693, 0.5, 0.8537], ["Si", "1b", 0.1926, 0.5, 0.2273]]}}, "values": {"formation_energy_eV_per_atom": -0.622, "energy_above_hull_meV_per_atom": 10, "cohesive_energy_eV_per_atom": 5.38, "band_gap_eV": 0.0, "states_at_fermi_level_per_eV_per_atom": 0.46, "unenhanced_sommerfeld_coefficient_mJ_per_K2_per_mol_of_atoms": 1.09, "density_g_per_cm3": 9.27, "volume_Å3_per_atom": 14.72, "magnetic_order": "none", "dimensions_of_bonding": 3, "is_polar": true, "nearest_neighbours_Å": {"Rh–Si": 2.41, "Rh–Ge": 2.46}, "neighbours": {"Rh1 and Rh2": "2 Si at 2.43 to 2.50 Å, 4 Ge at 2.47 to 2.57 Å and 4 Rh at 2.83 to 3.14 Å", "Rh3": "5 Ge (2 at 2.46, 1 at 2.47 and 2 at 2.54 Å), 1 Si at 2.52 Å and 4 Rh (1 at 2.85, 1 at 2.92 and 2 at 3.14 Å)", "Rh4": "1 Si at 2.41 Å, 5 Ge (2 at 2.48, 2 at 2.55 and 1 at 2.60 Å) and 4 Rh (1 at 2.85, 1 at 2.92 and 2 at 3.02 Å)", "Ge1 and Ge3": "6 Rh at 2.47 to 2.60 Å and 2 Ge at 2.81 Å", "Ge2": "6 Rh at 2.46 to 2.55 Å and 2 Si at 2.80 Å", "Si": "6 Rh at 2.41 to 2.52 Å and 2 Ge at 2.80 Å"}, "shortest_distances_of_other_pairs_Å": {"Si–Si": 3.25}, "lowest_mixture_of_other_formulas": [{"formula": "RhGe", "space_group": "Pnma", "share_of_atoms": 0.5, "formation_energy_eV_per_atom": -0.558, "structure_is_from": "the Materials Project"}, {"formula": "Rh2GeSi", "space_group": "P2_1/c", "share_of_atoms": 0.5, "formation_energy_eV_per_atom": -0.706, "structure_is_from": "OQMD"}], "energy_above_that_mixture_meV_per_atom": 10}, "notes_on_the_results": {"notes": ["The relaxed crystal is itself among the listed phases, one from OQMD.", "No lower state came from starting with parallel spins."]}, "run_times": {"relaxation_and_ground_state": ["The learned potential PET-MAD, first guess at the structure, which DFT may not use (8 atoms): 12 s on 4 vCPUs (Intel Xeon).", "r²SCAN single point, 4 runs (8 atoms): from 15 s (270 k-points, light settings) to 31 s (270 k-points, spin-polarised, light settings) on 4 vCPUs (AMD EPYC), summing to 89 s.", "r²SCAN single point (8 atoms, 720 k-points): 17 s on 16 vCPUs (AMD EPYC).", "r²SCAN relaxation (8 atoms, 320 k-points, 8 steps): 20 s on 16 vCPUs (AMD EPYC).", "r²SCAN single point with band energies (8 atoms, 360 k-points, bands at 475 k-points): 18 s on 16 vCPUs (AMD EPYC).", "Together these used 21 vCPU-minutes."]}}